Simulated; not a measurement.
{"formula": "Cu12GaGe3", "space_group": "P4/mmm", "property": "electric field gradients and quadrupole couplings", "method": {"name": "r²SCAN", "program": "dft", "known_error": "In our tests on 74 crystals, 83 quadrupole couplings of various elements lay typically 10% from the measured ones, and within 25% four times in five, though small ones can be far off."}, "notes": ["The gradients are for atoms at rest. Vzz is the tensor's principal value of largest size. A coupling is the size of eQVzz/h, for the isotope's tabulated quadrupole moment Q (Stone, IAEA, INDC(NDS)-0833, 2021). A site's number counts its element's sites in the structure's order."], "caution": "Some of these results are doubtful; see the notes after them.", "values": {"sites": {"Cu1": {"Vzz_1e21_V_per_m2": -3.09, "asymmetry": 0.0, "Vzz_axis": "along c", "isotope": "63Cu", "quadrupole_coupling_size_MHz": 16.4, "highest_NQR_line_MHz": 8.22}, "Cu2": {"Vzz_1e21_V_per_m2": -2.69, "asymmetry": 0.0, "Vzz_axis": "along c", "isotope": "63Cu", "quadrupole_coupling_size_MHz": 14.3, "highest_NQR_line_MHz": 7.15}, "Cu3": {"Vzz_1e21_V_per_m2": -2.72, "asymmetry": 0.0, "Vzz_axis": "along c", "isotope": "63Cu", "quadrupole_coupling_size_MHz": 14.5, "highest_NQR_line_MHz": 7.24}, "Cu4": {"Vzz_1e21_V_per_m2": -2.85, "asymmetry": 0.05, "Vzz_axis": "at right angles to c", "isotope": "63Cu", "quadrupole_coupling_size_MHz": 15.2, "highest_NQR_line_MHz": 7.6}, "Cu5": {"Vzz_1e21_V_per_m2": -2.8, "asymmetry": 0.01, "Vzz_axis": "at right angles to c", "isotope": "63Cu", "quadrupole_coupling_size_MHz": 14.9, "highest_NQR_line_MHz": 7.45}, "Ga": {"Vzz_1e21_V_per_m2": null}, "Ge1": {"Vzz_1e21_V_per_m2": 0.35, "asymmetry": 0.0, "isotope": "73Ge", "quadrupole_coupling_size_MHz": 1.65, "highest_NQR_line_MHz": 0.274}, "Ge2": {"Vzz_1e21_V_per_m2": 0.09, "asymmetry": 0.0, "isotope": "73Ge", "quadrupole_coupling_size_MHz": 0.405, "highest_NQR_line_MHz": 0.067}}}, "structure": {"cell": {"a": 3.665, "c": 14.671}, "sites": [["Cu", "1a", 0, 0, 0], ["Cu", "1b", 0, 0, 0.5], ["Cu", "2g", 0, 0, 0.2495], ["Cu", "4i", 0, 0.5, 0.1243], ["Cu", "4i", 0, 0.5, 0.3743], ["Ga", "1c", 0.5, 0.5, 0], ["Ge", "1d", 0.5, 0.5, 0.5], ["Ge", "2h", 0.5, 0.5, 0.249]], "relaxed_in": "r²SCAN", "starting_structure": "a calculated one from the Alexandria database"}, "ground_state": {"method": "r²SCAN", "program": "dft", "energy_above_hull_meV_per_atom": 30, "magnetic_order": "none"}, "notes_on_the_results": {"notes": ["In 10²¹ V/m², Vzz comes out as −0.08 (asymmetry 0.00) at Ga. That isn't given as a value, since it changes much with the k-points.", "By Löwdin's projections, Cu1's d orbitals hold 9.75 electrons, and dxy + dx²−y² − (dxz + dyz)/2 − dz² is −0.04, with z along the axis of Vzz; Cu4's d orbitals hold 9.75 electrons, and dxy + dx²−y² − (dxz + dyz)/2 − dz² is −0.05, with z along the axis of Vzz; Cu5's d orbitals hold 9.75 electrons, and dxy + dx²−y² − (dxz + dyz)/2 − dz² is −0.05, with z along the axis of Vzz. These counts move charge from anions to cations, so they compare only between sites with like neighbours, and to about 0.03 electron. A positive imbalance makes Vzz more positive, but uneven p orbitals, which aren't counted, often outweigh it.", "At Ge1 and Ge2, a coarser mesh of k-points may change the gradient by up to a quarter, or by 0.04 × 10²¹ V/m² where it is small."]}, "run_times": {"this_property": ["r²SCAN single point with electric field gradients (16 atoms, 864 k-points): 17 s on 16 vCPUs (AMD EPYC).", "r²SCAN single point with electric field gradients (16 atoms, 484 k-points): 45 s on 4 vCPUs (AMD EPYC).", "r²SCAN single point (16 atoms, 1,014 k-points): 31 s on 16 vCPUs (AMD EPYC).", "Together these used 16 vCPU-minutes."]}}